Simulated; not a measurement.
{"formula": "Fr2NaInCl6", "space_group": "Fm-3m", "property": "spin–orbit splittings at the band edges", "method": {"name": "r²SCAN with spin–orbit coupling", "program": "dft", "known_error": "In our tests on 11 semiconductors with no atom heavier than tellurium, r²SCAN's split-off energies were typically 5% under the measured ones (in Carrier and Wei, arXiv:cond-mat/0403409), while its gaps are usually too narrow, and its spin splittings have had only one test against measurement (Sakano et al., arXiv:1205.3005)."}, "notes": ["The bands, and so the gap, were made self-consistent with spin–orbit coupling, with no atom moved.", "The crystal has an inversion, which with time reversal keeps every level twofold, so no band's spins are split.", "The remaining notes are on the crystal's structure and ground state.", "Nearly all the compounds of Fr from which the hull is built are copies of like elements' compounds, so a missing competing phase is likelier than usual.", "The gap of a halide in r²SCAN+rVV10 is typically 25 to 35% too narrow, by our tests."], "structure": {"cell": {"a": 10.538}, "sites": [["Fr", "8c", 0.25, 0.25, 0.25], ["Na", "4a", 0, 0, 0], ["In", "4b", 0.5, 0.5, 0.5], ["Cl", "24e", 0.2604, 0, 0]], "relaxed_in": "r²SCAN+rVV10", "starting_structure": "a guess, made by putting other elements into another crystal's structure, with its cell estimated from like compounds, by learned potentials and a fit to DFT's volumes"}, "values": {"r²SCAN_gap_without_the_coupling_eV": 3.75, "r²SCAN_gap_with_the_coupling_eV": 3.73, "valence_top_at": "Γ", "conduction_bottom_at": "Γ", "valence_spin_splitting_meV": 0, "valence_spin_splitting_coefficient_α_eV_Å": 0, "conduction_spin_splitting_meV": 0, "conduction_spin_splitting_coefficient_α_eV_Å": 0}, "ground_state": {"method": "r²SCAN+rVV10", "program": "dft", "energy_above_hull_meV_per_atom": 0, "magnetic_order": "none"}, "notes_on_the_results": {"notes": ["Without the coupling, the valence edge at Γ is a threefold level. With it, the second pair of levels there lies under 1 meV lower than the first, and the third 67 meV lower. The closest fit to one threefold level has a split-off energy of 67 meV. That doesn't count as a value, since without the coupling another level lies only 231 meV beyond it, and may be among those pairs.", "Without the coupling, the conduction edge isn't a threefold level that lies clear of the other bands, so it gets no split-off energy."]}, "run_times": {"this_property": ["r²SCAN single point, 2 runs (10 atoms): 8 s (3×3×3 k-mesh) and 13 s (5×5×5 k-mesh) on 4 vCPUs (Intel Xeon).", "r²SCAN single point with band energies, 2 runs (10 atoms, 3×3×3 k-mesh): 8 s (bands at 2 k-points) and 11 s (bands at 20 k-points) on 4 vCPUs (Intel Xeon).", "r²SCAN+SOC single point with band energies (10 atoms, 3×3×3 k-mesh, with a search for the band edges over many further k-points): 82 s on 16 vCPUs (Intel Xeon).", "Together these used 25 vCPU-minutes."]}}